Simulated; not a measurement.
{"formula": "GeNbS2", "space_group": "P6_3/mmc", "property": "relaxed structure and formation energy", "method": {"name": "r²SCAN", "program": "dft", "known_error": "On compounds other than oxides and halides in our tests, it missed measured formation enthalpies by 0.06 eV per atom and volumes by 1.6% on average. Its competing phases and elements may have used any of our builds. Put on one zero, their energies agreed within 0.13 meV per atom in nine of ten, but about one magnetic run in fifty ended in another state."}, "notes": ["A learned potential took the relaxation's first steps, and DFT finished it. No distortion of lower symmetry was looked for, except any that an order of spins or orbitals brings, so the crystal may be unstable against one.", "The hull is built from a list of measured and predicted phases of these elements, in the same method. Most of those were relaxed by a learned potential and then loosely by DFT, which in a few left the potential's cell as it was.", "In our tests the cohesive energies of 22 transition metals missed by 0.4 eV per atom on average, and a compound carries its elements' errors in proportion.", "The states at the Fermi level are averaged over about 0.1 eV.", "Our list of phases has no other structure of this formula, so none was compared."], "values": {"formation_energy_eV_per_atom": -0.802, "energy_above_hull_meV_per_atom": 134, "cohesive_energy_eV_per_atom": 4.86, "band_gap_eV": 0.0, "states_at_fermi_level_per_eV_per_atom": 0.29, "unenhanced_sommerfeld_coefficient_mJ_per_K2_per_mol_of_atoms": 0.68, "density_g_per_cm3": 4.87, "volume_Å3_per_atom": 19.58, "magnetic_order": "none", "dimensions_of_bonding": 3, "is_polar": false, "nearest_neighbours_Å": {"Nb–S": 2.46, "Ge–S": 2.62}, "neighbours": {"Ge": "2 S at 2.62 Å (180° apart)", "Nb": "6 S at 2.46 Å and 6 Nb at 3.28 Å [NbS₆ trigonal prism]", "S": "3 Nb at 2.46 Å and 1 Ge at 2.62 Å"}, "shortest_distances_of_other_pairs_Å": {"Ge–Ge": 3.28}, "lowest_mixture_of_other_formulas": [{"formula": "GeNb3S6", "space_group": "P6_3/mcm", "share_of_atoms": 0.833, "formation_energy_eV_per_atom": -1.124, "structure_is_from": "the Materials Project"}, {"formula": "Ge", "share_of_atoms": 0.167}], "energy_above_that_mixture_meV_per_atom": 134}, "structure": {"cell": {"a": 3.284, "c": 16.769}, "sites": [["Ge", "2a", 0, 0, 0], ["Nb", "2c", "1/3", "2/3", 0.25], ["S", "4e", 0, 0, 0.1562]], "relaxed_in": "r²SCAN", "before_relaxation": {"source": "a calculated one from the Alexandria database", "space_group": "P6_3/mmc", "cell": {"a": 3.297, "c": 16.968}, "sites": [["Ge", "2a", 0, 0, 0], ["Nb", "2c", "1/3", "2/3", 0.25], ["S", "4e", 0, 0, 0.1564]]}}, "notes_on_the_results": {"notes": ["Through its 6 S, Nb shares edges with 6 Nb. That count leaves out Ge.", "The formation energy is relative to diamond Ge, bcc Nb and orthorhombic S₈.", "The relaxed crystal is itself among the listed phases, one built by analogy with a form of SnNbS₂.", "No lower state came from starting with parallel or opposed spins."]}, "run_times": {"relaxation_and_ground_state": ["The learned potential PET-MAD, first guess at the structure, which DFT may not use (8 atoms): 15 s on 4 vCPUs (AMD EPYC).", "r²SCAN single point, 9 runs (8 atoms): from 8 s (324 k-points, light settings) to 15 s (363 k-points, spin-polarised, light settings) on 4 vCPUs (Intel Xeon), summing to 99 s.", "r²SCAN single point, 3 runs (spin-polarised, light settings): from 10 s (16 atoms, 162 k-points) to 14 s (32 atoms, 108 k-points) on 16 vCPUs, summing to 36 s.", "r²SCAN relaxation (8 atoms, 363 k-points, 5 steps): 11 s on 4 vCPUs (Intel Xeon).", "r²SCAN single point with band energies (8 atoms, 432 k-points, bands at 138 k-points): 14 s on 4 vCPUs (Intel Xeon).", "Together these used 19 vCPU-minutes."]}}